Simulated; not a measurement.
{"formula": "PdAgAu2", "space_group": "P4/mmm", "property": "Mössbauer parameters", "of": {"nucleus": "197Au"}, "method": {"name": "r²SCAN", "program": "dft", "known_error": "Those of linear gold(I) were 11 to 38% too small, and those of square-planar gold(III) up to 1.9 mm/s off, most of all where the measured one is near zero."}, "notes": ["Spin–orbit coupling is left out, which can move the gradients at and beside Au. In our tests it moved some heavy elements' by next to nothing, and Bi's in Bi₂Se₃ by over half."], "caution": "The crystal's structure or ground state is in some doubt; see the notes after the results.", "structure": {"cell": {"a": 4.058, "c": 4.064}, "sites": [["Pd", "1a", 0, 0, 0], ["Ag", "1c", 0.5, 0.5, 0], ["Au", "2e", 0, 0.5, 0.5]], "relaxed_in": "r²SCAN", "starting_structure": "a calculated one from the Alexandria database"}, "values": {"sites": {"Au": {"isomer_shift_mm_per_s": null, "quadrupole_splitting_mm_per_s": -0.76, "Vzz_1e21_V_per_m2": -6.86, "asymmetry": 0.54, "Vzz_axis": "at right angles to c"}}}, "ground_state": {"method": "r²SCAN", "program": "dft", "energy_above_hull_meV_per_atom": 0, "magnetic_order": "none"}, "notes_on_the_results": {"notes": ["The parameters are for atoms at rest. Velocities are for the γ ray of 77.3 keV. The splitting has the sign of eQVzz, for the ground level's tabulated quadrupole moment Q of +547 mb (Stone, IAEA, INDC(NDS)-0833, 2021).", "At Au the isomer shift comes out as +0.47 mm/s.", "By Löwdin's projections in the DFT code, Au's d orbitals hold 9.77 electrons, and dxy + dx²−y² − (dxz + dyz)/2 − dz² is 0.00, with z along the axis of Vzz. These counts move charge from anions to cations, so they compare only between sites with like neighbours, and to about 0.03 electron. A positive imbalance makes Vzz more positive, but uneven p orbitals, which aren't counted, often outweigh it.", "The isomer shift is against a source in Pt, from the density at the nucleus by a straight line that is fitted to the measured shifts of 12 sites. It misses those by nearly a fifth of their range, so the shift isn't given as a value.", "The remaining notes are on the crystal's structure and ground state.", "Learned potentials relaxed some other structures of this formula and put them higher, and DFT didn't calculate them, so one may still be lower."]}, "run_times": {"this_property": ["r²SCAN single point with electric field gradients (4 atoms, 14,896 k-points): 2.6 min on 4 vCPUs (Intel Xeon).", "r²SCAN single point with electric field gradients on a coarser k-mesh as a check (4 atoms, 5,488 k-points): 40 s on 4 vCPUs (Intel Xeon).", "r²SCAN single point (4 atoms, 3,136 k-points): 21 s on 4 vCPUs (AMD EPYC).", "Together these used 15 vCPU-minutes."]}}